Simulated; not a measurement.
{"material": "P6₃/mmc Ti₂AlC(0001) on P-6m2 NbN(10-11)", "family": "joints between two conductors", "design": {"substrate": "NbN P-6m2", "film": "Ti2AlC", "fit": 1}, "method": "One abrupt interface between two stoichiometric slabs in vacuum, at 0 K, with the film strained to the substrate. Indices are on the axes of each space group's standard setting. Each crystal was relaxed beforehand in r²SCAN+rVV10 in VASP. The learned potential PET-MAD ranked its faces and endings, and with D3 chose the arrangement, and but for magnetic metals and some other magnets set the film's thinning and inner displacements and each slab's far face, which DFT holds as they are. r²SCAN+rVV10 in our DFT code (PAW, 480 eV, dipole correction) relaxed up to 6 Å on each side of the interface, and the same atoms of each slab alone, for up to three pairs of endings. The values are those of the pair with the highest work of separation less the cost of its two cuts, which is the potential's less what the bare slabs gain in DFT.", "check_against_measurements": {"summary": "The works were compared with published values for 30 pairs. The 6 pairs of solid elements, whose values rest on estimated surface energies, were 0.27 J/m² off (root mean square), but the 24 of a metal on a carbide, nitride or boride, mostly measured as liquid drops and then raised by 28% (the median by which the solid metals' calculated surface energies exceed their liquids' measured surface tensions), were 1.3 J/m² too high on average, and their differences hardly beat predicting none (1.15 against 1.26 J/m²). The work functions of 41 faces, nearly all of elements, were 0.31 eV off, and 0.11 eV too low on average. Works between other compounds, and the distance, are unchecked. About a fifth of the library was added after this comparison: most of its magnets, ordered alloys and semimetals, every crystal of over 24 atoms, and those with Pr, Nd or a noble gas.", "properties": {"work of separation": {"bar": "missed, with an error in a change of 1.18 J/m², against a bar of 0.45 and 1.44 for predicting no change", "least_change_taken_as_resolved": "1.45 J/m²"}, "contact potential": {"bar": "missed, with an error in a change of 0.41 eV, against a bar of 0.30 and 0.82 for predicting no change", "least_change_taken_as_resolved": "0.45 eV"}}}, "warnings": ["Nothing tests how far the two crystals would react in time, or whether this interface could be grown. Other faces, endings or oxygen contents can give very different values."], "substrate": {"formula": "NbN", "space_group": "P-6m2", "lattice_lengths_A": [2.948, 2.948, 2.873], "face": "(10-11)", "cells_in_the_ending": 1, "outer_planes_before_relaxing": "Nb, N at 0.3 Å, Nb at 1.9 Å, N at 2.2 Å", "on_the_relaxed_bare_face": "each element's outermost atom lies at a depth of 0.0 Å for Nb and 0.3 Å for N", "bare_work_function_eV": 3.63}, "film": {"formula": "Ti2AlC", "space_group": "P6_3/mmc", "lattice_lengths_A": [3.052, 3.052, 13.682], "face": "(0001)", "cells_in_the_ending": 1, "outer_planes_before_relaxing": "Ti, C at 1.1 Å, Ti at 2.3 Å", "on_the_relaxed_bare_face": "each element's outermost atom lies at a depth of 0.0 Å for Ti, 1.1 Å for C and 4.5 Å for Al", "note": "The lattice lengths are the unstrained crystal's, and the bare levels the strained film's.", "bare_work_function_eV": 4.75}, "fit": "8 cells of Ti₂AlC(0001) on 6 of NbN(10-11), with [1-540] along [11-2-3], in 68.0 Å² and 148 atoms; the film is strained by +4.2% and +1.1% in the plane and −1.2% along its normal", "values": {"work_of_separation_J_per_m2": 3.86, "shortest_distance_across_A": 2.42, "contact_potential_eV": 1.12}, "standard_errors": {}, "definitions": {"work_of_separation_J_per_m2": "The energy to part the interface into two relaxed slabs, with the film still strained.", "shortest_distance_across_A": "The shortest distance between an atom of the substrate and one of the film.", "contact_potential_eV": "The film's work function less the substrate's, on the bare faces that join."}, "search": ["the learned potential PET-MAD, with D3's dispersion, relaxed 32 placings of 2 pairs of endings, and has a work of separation of 4.45 J/m² for this one", "NbN ends, before relaxing and in one cell of its face, in Nb, N at 0.3 Å, Nb at 1.9 Å, N at 2.2 Å", "Ti₂AlC ends, before relaxing and in one cell of its face, in Ti, C at 1.1 Å, Ti at 2.3 Å"], "other_endings": ["in the same DFT with Ti₂AlC ending in Al, Ti at 2.3 Å, which ranks 0.58 J/m² behind: contact potential +0.75 eV and work of separation 3.26 J/m², with a bare work function of 4.38 eV for Ti₂AlC and Al–N nearest across (its joined cell's furthest atom, of Al, moved 0.84 Å)"], "bonding": "shortest distance across 2.42 Å (Ti–N, the film's atom first); contacts within 1.17 times their covalent radii and 0.7 Å of both atoms' shortest: Ti–N 4.4 per nm² at 2.42–2.59 Å, Ti–Nb 23.5 per nm² at 2.75–3.42 Å", "structure": {"cell_A": [[-2.948, 7.687, 0.0], [-7.37, -3.843, 0.0], [0.0, 0.0, 38.4]], "symbols": "N Nb N Nb N Nb N Nb N Nb N Nb N Nb N Nb N Nb N Nb N Nb N Nb N Nb N Nb N Nb N Nb N Nb N Nb N Nb N Nb N Nb N Nb N Nb N Nb N Nb N Nb N Nb N Nb N Nb N Nb N Nb N Nb N Nb N Nb N Nb N Nb N Nb N Nb N Nb N Nb N Nb N Nb Al Ti C Ti Al Ti C Ti Al Ti C Ti Al Ti C Ti Al Ti C Ti Al Ti C Ti Al Ti C Ti Al Ti C Ti Al Ti C Ti Al Ti C Ti Al Ti C Ti Al Ti C Ti Al Ti C Ti Al Ti C Ti Al Ti C Ti Al Ti C Ti", "substrate_atoms": 84, "positions_from_the_learned_potential_A": [[-4.42, 6.73, 6.67], [-5.89, 5.25, 6.92], [-4.42, 4.69, 8.5], [-4.42, 6.88, 8.8], [-2.95, -1.31, 10.41], [-4.42, 4.75, 10.72], [-5.9, 4.24, 12.31], [-2.95, -1.24, 12.63], [-4.42, 5.94, 14.23], [-5.89, 4.3, 14.54], [-2.95, -0.04, 16.11], [-4.41, 6.01, 16.48], [-5.86, 5.57, 18.1], [-7.35, 3.9, 18.3], [-2.95, 2.88, 6.67], [-4.42, 1.41, 6.92], [-2.95, 0.85, 8.5], [-2.95, 3.04, 8.8], [-4.42, 2.54, 10.41], [-2.95, 0.9, 10.72], [-4.42, 0.39, 12.31], [-4.42, 2.6, 12.63], [-2.95, 2.1, 14.22], [-4.43, 0.45, 14.54], [-4.42, 3.81, 16.13], [-2.97, 2.14, 16.47], [-4.46, 1.69, 18.06], [-5.97, -0.01, 18.35], [-8.84, 2.88, 6.67], [-2.94, 5.25, 6.92], [-8.84, 0.85, 8.5], [-8.84, 3.04, 8.8], [-2.95, 6.38, 10.41], [-8.84, 0.9, 10.72], [-2.95, 4.24, 12.31], [-2.95, 6.44, 12.63], [-8.84, 2.1, 14.23], [-2.95, 4.3, 14.55], [-2.95, 7.65, 16.11], [-8.83, 2.16, 16.49], [-2.9, 5.57, 18.07], [-4.43, 3.88, 18.32], [-7.37, -0.96, 6.67], [-1.47, 1.41, 6.92], [-7.37, -3.0, 8.5], [-7.37, -0.81, 8.8], [-1.47, 2.54, 10.41], [-7.37, -2.94, 10.72], [-1.47, 0.39, 12.31], [-1.47, 2.6, 12.63], [-7.37, -1.75, 14.22], [-1.48, 0.46, 14.54], [-1.48, 3.8, 16.13], [-7.38, -1.69, 16.47], [-1.51, 1.67, 18.05], [-2.98, 0.02, 18.32], [-5.9, 2.88, 6.67], [-7.36, 1.41, 6.92], [-5.9, 0.85, 8.5], [-5.89, 3.04, 8.8], [-7.37, 2.54, 10.41], [-5.9, 0.9, 10.72], [-7.37, 0.39, 12.31], [-7.37, 2.6, 12.63], [-5.9, 2.1, 14.23], [-7.37, 0.45, 14.55], [-7.37, 3.81, 16.11], [-5.91, 2.15, 16.48], [-7.35, 1.72, 18.06], [-1.55, 3.81, 18.35], [-4.42, -0.96, 6.67], [-5.89, -2.44, 6.92], [-7.37, 4.69, 8.5], [-4.42, -0.81, 8.8], [-5.9, -1.31, 10.41], [-7.37, 4.75, 10.72], [-8.84, 4.24, 12.31], [-5.9, -1.24, 12.63], [-4.42, -1.75, 14.23], [-8.84, 4.3, 14.54], [-5.9, -0.04, 16.12], [-4.42, -1.68, 16.48], [-5.9, -2.13, 18.1], [-7.35, -3.8, 18.3], [-6.26, 1.03, 31.73], [-7.69, -0.08, 29.52], [-8.0, 1.68, 28.38], [-6.28, 1.04, 27.25], [-7.7, -0.07, 25.04], [-6.27, 1.04, 22.86], [-8.03, 1.7, 21.7], [-7.67, -0.06, 20.73], [-3.13, 1.51, 31.73], [-4.56, 0.4, 29.52], [-4.87, 2.16, 28.38], [-3.15, 1.52, 27.25], [-4.57, 0.41, 25.04], [-3.12, 1.49, 22.85], [-4.87, 2.17, 21.75], [-4.54, 0.44, 20.65], [-7.37, -1.86, 31.73], [-1.43, 0.88, 29.52], [-1.73, 2.64, 28.38], [-7.38, -1.84, 27.25], [-1.43, 0.89, 25.04], [-7.36, -1.89, 22.81], [-1.71, 2.65, 21.79], [-1.44, 0.99, 20.5], [-4.23, -1.38, 31.73], [-5.66, -2.49, 29.52], [-5.97, -0.72, 28.38], [-4.25, -1.36, 27.25], [-5.67, -2.48, 25.04], [-4.23, -1.4, 22.77], [-5.94, -0.73, 21.74], [-5.73, -2.41, 20.42], [-4.05, 6.79, 31.73], [-5.48, 5.68, 29.52], [-2.84, -0.24, 28.38], [-4.07, 6.8, 27.25], [-5.49, 5.69, 25.04], [-4.07, 6.81, 22.72], [-2.82, -0.25, 21.65], [-5.53, 5.65, 20.4], [-8.29, 3.43, 31.73], [-9.72, 2.32, 29.52], [-7.08, -3.61, 28.38], [-8.31, 3.44, 27.25], [-9.73, 2.33, 25.04], [-8.34, 3.47, 22.72], [-7.09, -3.62, 21.57], [-2.36, 6.04, 20.42], [-5.15, 3.91, 31.73], [-6.59, 2.8, 29.52], [-6.89, 4.56, 28.38], [-5.17, 3.92, 27.25], [-6.59, 2.81, 25.04], [-5.21, 3.95, 22.8], [-6.92, 4.54, 21.59], [-6.55, 2.7, 20.56], [-2.02, 4.39, 31.73], [-3.45, 3.28, 29.52], [-3.76, 5.04, 28.38], [-2.04, 4.4, 27.25], [-3.46, 3.29, 25.04], [-2.06, 4.43, 22.85], [-3.79, 5.04, 21.65], [-3.42, 3.24, 20.7]], "relaxed_positions_A": [[-4.42, 6.73, 6.67], [-5.89, 5.25, 6.92], [-4.42, 4.69, 8.5], [-4.42, 6.88, 8.8], [-2.95, -1.31, 10.41], [-4.42, 4.75, 10.72], [-5.9, 4.24, 12.31], [-2.95, -1.24, 12.63], [-4.42, 5.94, 14.23], [-5.89, 4.31, 14.54], [-2.95, -0.05, 16.11], [-4.41, 6.01, 16.49], [-5.85, 5.57, 18.12], [-7.32, 3.9, 18.32], [-2.95, 2.88, 6.67], [-4.42, 1.41, 6.92], [-2.95, 0.85, 8.5], [-2.95, 3.04, 8.8], [-4.42, 2.54, 10.41], [-2.95, 0.9, 10.72], [-4.42, 0.39, 12.31], [-4.42, 2.6, 12.63], [-2.95, 2.09, 14.22], [-4.42, 0.45, 14.53], [-4.42, 3.81, 16.13], [-2.96, 2.15, 16.44], [-4.45, 1.66, 17.93], [-5.98, -0.0, 18.37], [-8.84, 2.88, 6.67], [-2.94, 5.25, 6.92], [-8.84, 0.85, 8.5], [-8.84, 3.04, 8.8], [-2.95, 6.38, 10.41], [-8.84, 0.9, 10.72], [-2.95, 4.24, 12.31], [-2.95, 6.44, 12.63], [-8.84, 2.1, 14.23], [-2.94, 4.3, 14.54], [-2.95, 7.65, 16.13], [-8.85, 2.16, 16.48], [-2.9, 5.59, 18.08], [-4.4, 3.84, 18.34], [-7.37, -0.96, 6.67], [-1.47, 1.41, 6.92], [-7.37, -3.0, 8.5], [-7.37, -0.81, 8.8], [-1.47, 2.54, 10.41], [-7.37, -2.94, 10.72], [-1.47, 0.39, 12.31], [-1.47, 2.6, 12.63], [-7.37, -1.75, 14.22], [-1.47, 0.45, 14.54], [-1.47, 3.81, 16.12], [-7.37, -1.69, 16.45], [-1.51, 1.66, 17.98], [-3.0, 0.05, 18.35], [-5.9, 2.88, 6.67], [-7.36, 1.41, 6.92], [-5.9, 0.85, 8.5], [-5.89, 3.04, 8.8], [-7.37, 2.54, 10.41], [-5.9, 0.9, 10.72], [-7.37, 0.39, 12.31], [-7.37, 2.6, 12.63], [-5.89, 2.1, 14.22], [-7.37, 0.45, 14.53], [-7.37, 3.81, 16.13], [-5.91, 2.15, 16.45], [-7.35, 1.71, 17.99], [-1.55, 3.8, 18.36], [-4.42, -0.96, 6.67], [-5.89, -2.44, 6.92], [-7.37, 4.69, 8.5], [-4.42, -0.81, 8.8], [-5.9, -1.31, 10.41], [-7.37, 4.75, 10.72], [-8.84, 4.24, 12.31], [-5.9, -1.24, 12.63], [-4.42, -1.75, 14.22], [-8.84, 4.3, 14.54], [-5.9, -0.05, 16.1], [-4.41, -1.68, 16.47], [-5.88, -2.15, 18.07], [-7.36, -3.77, 18.34], [-6.29, 1.04, 31.92], [-7.73, -0.07, 29.72], [-8.03, 1.69, 28.57], [-6.31, 1.05, 27.44], [-7.73, -0.06, 25.23], [-6.3, 1.05, 23.02], [-8.05, 1.7, 21.85], [-7.67, -0.06, 20.85], [-3.16, 1.52, 31.92], [-4.59, 0.41, 29.72], [-4.9, 2.17, 28.57], [-3.18, 1.53, 27.44], [-4.6, 0.42, 25.23], [-3.14, 1.5, 23.01], [-4.9, 2.18, 21.9], [-4.59, 0.44, 20.79], [-7.4, -1.84, 31.92], [-1.46, 0.89, 29.72], [-1.77, 2.65, 28.57], [-7.42, -1.83, 27.44], [-1.47, 0.9, 25.23], [-7.38, -1.9, 22.96], [-1.73, 2.64, 21.92], [-1.48, 0.93, 20.67], [-4.27, -1.36, 31.92], [-5.7, -2.47, 29.72], [-6.01, -0.71, 28.57], [-4.29, -1.35, 27.44], [-5.71, -2.46, 25.23], [-4.25, -1.4, 22.93], [-5.97, -0.73, 21.91], [-5.72, -2.44, 20.55], [-4.08, 6.81, 31.92], [-5.51, 5.7, 29.72], [-2.87, -0.23, 28.57], [-4.1, 6.82, 27.44], [-5.52, 5.71, 25.23], [-4.09, 6.8, 22.9], [-2.86, -0.25, 21.83], [-5.54, 5.68, 20.52], [-8.32, 3.44, 31.92], [-9.75, 2.33, 29.72], [-7.11, -3.59, 28.57], [-8.34, 3.46, 27.44], [-9.76, 2.34, 25.23], [-8.36, 3.47, 22.9], [-7.11, -3.62, 21.74], [-2.4, 6.08, 20.57], [-5.19, 3.92, 31.92], [-6.62, 2.81, 29.72], [-6.93, 4.58, 28.57], [-5.21, 3.94, 27.44], [-6.63, 2.82, 25.23], [-5.23, 3.96, 22.95], [-6.93, 4.55, 21.75], [-6.6, 2.73, 20.72], [-2.06, 4.4, 31.92], [-3.49, 3.29, 29.72], [-3.79, 5.06, 28.57], [-2.08, 4.42, 27.44], [-3.5, 3.3, 25.23], [-2.07, 4.44, 23.0], [-3.81, 5.05, 21.81], [-3.43, 3.26, 20.84]], "largest_force_eV_per_A": 0.055}, "run_times": ["structure search with the learned potential PET-MAD and D3 (148 atoms): 128 s on 16 vCPUs (AMD EPYC).", "r²SCAN+rVV10 relaxation of a slab in our DFT code, 5 runs (64 to 148 atoms): 48 to 238 s each on 16 vCPUs (AMD EPYC, Intel Xeon).", "r²SCAN+rVV10 single point of a slab in our DFT code, 5 runs (64 to 148 atoms): 16 to 270 s each on 16 vCPUs (AMD EPYC, Intel Xeon)."]}